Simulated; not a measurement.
{"formula": "C14H32MgN10O16", "space_group": "P-1", "property": "band gap", "method": {"name": "HSE06, without phonons or spin–orbit coupling, but for the values that name the coupling", "program": "dft", "known_error": ""}, "notes": ["Coordinates of k are in the reciprocal axes of the conventional cell."], "values": {"band_gap_eV": 3.32, "gap_type": "direct", "valence_top_at": "zone-boundary point k = (0.5, 0, 0)", "conduction_bottom_at": "zone-boundary point k = (0.5, 0, 0)", "least_direct_gap_eV": 3.32, "band_gap_with_spin_orbit_eV": 3.32}, "structure": {"cell": {"a": 7.217, "b": 7.403, "c": 12.155, "alpha": 86.64, "beta": 73.81, "gamma": 82.58}, "sites": [["Mg", "1a", 0, 0, 0], ["C", "2i", 0.0135, 0.239, 0.491], ["C", "2i", 0.1298, 0.2692, 0.5665], ["C", "2i", 0.1451, 0.4085, 0.7417], ["C", "2i", 0.1632, 0.5802, 0.3099], ["C", "2i", 0.1919, 0.6988, 0.4734], ["C", "2i", 0.4421, 0.4158, 0.9054], ["C", "2i", 0.4499, 0.4372, 0.1702], ["O", "2i", 0.0172, 0.1166, 0.3261], ["O", "2i", 0.0089, 0.7419, 0.9454], ["O", "2i", 0.113, 0.908, 0.1365], ["O", "2i", 0.2715, 0.4695, 0.9645], ["O", "2i", 0.2839, 0.0027, 0.9024], ["O", "2i", 0.3037, 0.213, 0.5482], ["O", "2i", 0.4609, 0.9451, 0.681], ["O", "2i", 0.4787, 0.7441, 0.0942], ["N", "2i", 0.0348, 0.3694, 0.6634], ["N", "2i", 0.1115, 0.1497, 0.3952], ["N", "2i", 0.244, 0.49, 0.2135], ["N", "2i", 0.2742, 0.6126, 0.375], ["N", "2i", 0.3049, 0.7261, 0.5382], ["H", "2i", 0.1052, 0.3231, 0.0194], ["H", "2i", 0.1021, 0.3272, 0.8204], ["H", "2i", 0.0972, 0.9886, 0.2004], ["H", "2i", 0.1198, 0.5536, 0.7595], ["H", "2i", 0.1221, 0.6535, 0.9484], ["H", "2i", 0.165, 0.4786, 0.1581], ["H", "2i", 0.2458, 0.8448, 0.1208], ["H", "2i", 0.2465, 0.8005, 0.6096], ["H", "2i", 0.2982, 0.3707, 0.7002], ["H", "2i", 0.3424, 0.9782, 0.8203], ["H", "2i", 0.366, 0.0874, 0.919], ["H", "2i", 0.4225, 0.0417, 0.6313], ["H", "2i", 0.4515, 0.7003, 0.507], ["H", "2i", 0.3987, 0.0861, 0.3508], ["H", "2i", 0.4872, 0.5951, 0.7581], ["H", "2i", 0.4735, 0.3141, 0.1207]], "relaxed_in": "r²SCAN+rVV10", "starting_structure": "a measured one from the Crystallography Open Database"}, "ground_state": {"method": "r²SCAN+rVV10", "program": "dft", "energy_above_hull_meV_per_atom": 167, "band_gap_eV": 1.99, "magnetic_order": "none"}, "notes_on_the_results": {"notes": ["The valence bands are as high at the zone-boundary point k = (0.5, 0.5, 0), to within 0.01 eV.", "Spin–orbit coupling doesn't change the gap in r²SCAN on this structure, and so is taken not to change HSE06's."]}, "run_times": {"this_property": ["HSE06 single point with band energies (73 atoms, 18 k-points, bands at 6 k-points): 32 s on 32 vCPUs (AMD EPYC).", "r²SCAN single point, 2 runs (73 atoms): 15 s (18 k-points) and 53 s (75 k-points) on 16 vCPUs (Intel Xeon).", "r²SCAN single point with band energies, 2 runs (73 atoms, 18 k-points): 25 s (bands at 54 k-points) and 58 s (bands at 96 k-points) on 16 vCPUs.", "r²SCAN+SOC single point with band energies (73 atoms, 18 k-points, with a search for the band edges over many further k-points): 64 s on 16 vCPUs (Intel Xeon).", "Together these used 74 vCPU-minutes.", "Of these, the runs added for a study of the band edges with spin–orbit coupling (methods run: r²SCAN, r²SCAN+SOC) used 57 vCPU-minutes.", "A calculation may also rest on runs that weren't added for it."]}}